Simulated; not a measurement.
{"formula": "AuSn3As", "space_group": "C2/m", "property": "Mössbauer parameters", "of": {"nucleus": "119Sn"}, "method": {"name": "r²SCAN+rVV10", "program": "dft", "known_error": "In our tests its isomer shifts missed 27 measured ones by 0.12 mm/s on average, and its splittings were typically a quarter off, and too large for tin(II)."}, "notes": ["The parameters are for atoms at rest. Velocities are for the γ ray of 23.87 keV. The splitting has the sign of eQVzz, for the excited level's tabulated quadrupole moment Q of −132 mb (Stone, IAEA, INDC(NDS)-0833, 2021). A site's number counts its element's sites in the structure's order.", "The isomer shift is against CaSnO₃ or SnO₂, from the density at the nucleus by a straight line that is fitted to the measured shifts of 27 sites. How well it ranks similar crystals hasn't been tested.", "Spin–orbit coupling is left out, which can move the gradients at and beside Au and Sn. In our tests it moved some heavy elements' by next to nothing, and Bi's in Bi₂Se₃ by over half.", "Where the asymmetry is near 1, the signs and Vzz's axis say little."], "values": {"sites": {"Sn1": {"isomer_shift_mm_per_s": 2.12, "quadrupole_splitting_mm_per_s": -0.65, "Vzz_1e21_V_per_m2": 7.25, "asymmetry": 0.7, "Vzz_axis": "along b"}, "Sn2": {"isomer_shift_mm_per_s": 2.52, "quadrupole_splitting_mm_per_s": -0.85, "Vzz_1e21_V_per_m2": 8.97, "asymmetry": 0.94, "Vzz_axis": "at 72° to its shortest bond (to Au)"}, "Sn3": {"isomer_shift_mm_per_s": 2.44, "quadrupole_splitting_mm_per_s": 0.88, "Vzz_1e21_V_per_m2": -9.61, "asymmetry": 0.83, "Vzz_axis": "at 56° to its shortest bond (to Au)"}}, "mean_isomer_shift_mm_per_s": 2.36}, "structure": {"cell": {"a": 17.735, "b": 4.035, "c": 8.647, "beta": 116.48}, "sites": [["Au", "4i", 0.135, 0, 0.3323], ["Sn", "4i", 0.0205, 0, 0.6801], ["Sn", "4i", 0.3034, 0, 0.4195], ["Sn", "4i", 0.4088, 0, 0.9005], ["As", "4i", 0.3702, 0, 0.1772]], "relaxed_in": "r²SCAN+rVV10", "starting_structure": "a calculated one from the Alexandria database"}, "ground_state": {"method": "r²SCAN+rVV10", "program": "dft", "energy_above_hull_meV_per_atom": 66, "magnetic_order": "none"}, "notes_on_the_results": {"notes": ["By Löwdin's projections, Sn1's valence shell holds 1.49 s and 2.44 p electrons, of which the p orbital along the axis of Vzz holds 0.72 electrons, and the two across it 0.86 each on average; Sn2's valence shell holds 1.69 s and 2.44 p electrons, of which the p orbital along the axis of Vzz holds 0.71 electrons, and the two across it 0.86 each on average; Sn3's valence shell holds 1.62 s and 2.44 p electrons, of which the p orbital along the axis of Vzz holds 0.88 electrons, and the two across it 0.78 each on average. These counts move charge from anions to cations, so they compare only between sites with like neighbours, and to about 0.03 electron. In our tests an imbalance of under 0.2 electron followed the gradient poorly. In a few test crystals an s electron was worth about +3.6 mm/s of shift, and a p electron −0.4."]}, "run_times": {"this_property": ["r²SCAN+rVV10 single point with electric field gradients, 2 runs (10 atoms): 25 s (768 k-points) and 44 s (1,600 k-points) on 16 vCPUs (AMD EPYC).", "r²SCAN+rVV10 single point (10 atoms, 384 k-points): 26 s on 16 vCPUs (AMD EPYC).", "Together these used 25 vCPU-minutes."]}}